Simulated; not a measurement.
{"formula": "K6Si2O7", "space_group": "P2_1/c", "property": "point defect", "of": {"defect": "O vacancy", "site": ["O", "4e", 0.4279, 0.6589, 0.6287]}, "method": {"name": "DD-RSH-CAM supercell at one k-point, with the atoms held where r²SCAN left them after a search in PBEsol, and corrected for its size", "program": "VASP 6.6.1, with our DFT code for the band gap and the permittivities, and pydefect 0.10.1 for the correction", "known_error": "Seven anion vacancies' levels were 0.2 eV from measured ones on average."}, "notes": ["Only the nearest neighbours are listed, so longer bonds may be left out.", "In our tests on nine oxides of Zn, Cd or main-group metals, DD-RSH-CAM's gap was always wider than the measured one, by 0.7 eV on average. So this gap may be too wide, and levels may lie nearer one edge or both than is given.", "The remaining notes are on the crystal's structure and ground state.", "The gap in r²SCAN is typically 20 to 30% too narrow, by our tests."], "caution": "Some of these results are doubtful; see the notes after them.", "structure": {"cell": {"a": 6.436, "b": 8.87, "c": 10.855, "beta": 124.88}, "sites": [["K", "4e", 0.1028, 0.2179, 0.2224], ["K", "4e", 0.2931, 0.5262, 0.0454], ["K", "4e", 0.4708, 0.149, 0.0857], ["Si", "4e", 0.174, 0.636, 0.6263], ["O", "2a", 0, 0, 0], ["O", "4e", 0.0054, 0.2147, 0.4346], ["O", "4e", 0.2391, 0.5818, 0.7878], ["O", "4e", 0.4279, 0.6589, 0.6287]], "relaxed_in": "r²SCAN", "starting_structure": "a measured one from the Crystallography Open Database"}, "values": {"host_band_gap_eV": 7.94, "stable_charges": [2, 0], "further_charges_may_be_stable": true, "transition_levels": [{"charges": "+2/0", "above_valence_band_eV": 5.04, "below_conduction_band_eV": 2.89}]}, "ground_state": {"method": "r²SCAN", "program": "our DFT code", "energy_above_hull_meV_per_atom": 0, "magnetic_order": "none"}, "notes_on_the_results": {"notes": ["Charges from +2 to 0 were calculated, in a supercell of 60 atoms whose images lie 10.9 Å apart. There, at one mean-value k-point, away from Γ, VASP relaxed eight defect structures with PBEsol, and then, with r²SCAN, the best at each charge that the defect held. A relaxation stops, often at its first step in the second functional, once it is predicted to gain under 4 meV more in the first or 8 meV in the second, and that gain is counted. One that runs out of steps may have up to 50 meV left. The size correction (after Kumagai and Oba) uses a static permittivity of 6.3 to 7.8 by axis. Of three sites it is on the one that is lowest at a charge of +2, by 0.25 and 2.38 eV in PBEsol. Its other charges were started only there, and on another site its levels may differ. Of the four sites that O has, only three were calculated.", "VASP then ran DD-RSH-CAM on three of the defect's structures and on the perfect cell, with the atoms held. Those are the states that were stable in r²SCAN or might become so, and the hybrid hasn't tested any other charge. The valence-band top is the perfect cell's highest level, moved by r²SCAN's step from its k-point to the true top, and the gap of 7.9 eV is DD-RSH-CAM's by our DFT code. DD-RSH-CAM's share of exact exchange falls from 100% at short range to 41% at long range, which is the inverse of the crystal's electronic permittivity, and is half way between at 0.4 Å.", "As the Fermi level rises through the gap, the defect's charge goes from +2 to 0. (+2/0) lies 5.04 eV above the valence-band top and 2.89 eV below the conduction-band bottom. It takes more than one electron at once (negative U), and there the charge +1 lies 0.34 eV higher. No negative state was found to be stable in the gap.", "Counting from the valence-band top, the study from r²SCAN's energies, in HSE06's gap of 5.3 eV, has (+2/0) at 2.94 eV. That puts (+2/0) 2.31 eV below HSE06's conduction-band bottom.", "At a charge of +2, one O atom nearby moves 1.8 Å, to lie between two empty sites, and then has 2 Si at 1.72 Å, while one other O atom moves 1.2 Å towards the site. At a charge of 0, its nearest Si (at first 1.63 Å away) moves about 0.1 Å inwards.", "At a charge of +2, DD-RSH-CAM leaves a force of 1.4 eV/Å, net of any in the perfect cell, on an atom, so that state might gain up to some tenths of an eV by relaxing.", "No run was made at a negative charge, since the search stops where PBEsol shows no level of the defect's own for more electrons, so such a state isn't ruled out."]}, "run_times": {"this_property": ["Our DFT code, r²SCAN DFPT permittivity and Born charges with their ground state (30 atoms, 24 k-points, further k-points of its own for the field's response): 2.4 min on 4 vCPUs (Intel Xeon Platinum 8259CL).", "Our DFT code, RPA@r²SCAN dielectric matrix at one q-point with its ground state (30 atoms, 2 k-points, 2,121 empty bands, 100 eV screening cutoff): 1.8 min on 16 vCPUs (AMD EPYC).", "Our DFT code, DD-RSH-CAM single point (30 atoms, 12 k-points): 96 s on 16 vCPUs (Intel Xeon 6975P-C).", "Our DFT code, r²SCAN single point (30 atoms, 24 k-points): 13 s on 4 vCPUs (AMD EPYC).", "Our DFT code, HSE06 single point (30 atoms, 12 k-points): 91 s on 16 vCPUs (AMD EPYC).", "Our DFT code, r²SCAN single point with band energies (30 atoms, 40 k-points, bands at 4 k-points): 10 s on 16 vCPUs (AMD EPYC).", "Our DFT code, r²SCAN DFPT Γ-point phonons, permittivity and Born charges with their ground state (30 atoms, 24 k-points, further k-points of its own for the field's response): 84 s on 16 vCPUs (AMD EPYC).", "pydefect, finite-size charge corrections, 10 runs: 2 s each on 4 vCPUs, summing to 20 s.", "Its runs, timed or not, include those on the perfect crystal, and the semilocal search for the defect's structures."]}}